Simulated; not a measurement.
{"formula": "Ag2ZnIn2S5", "space_group": "Cm", "property": "point defect", "of": {"defect": "F on S's site", "site": ["S", "2a", 0.7061, 0, 0.4747]}, "method": {"name": "HSE06 supercell at one k-point, with the atoms held where r²SCAN left them after a search in PBEsol, and corrected for its size", "program": "VASP 6.6.1, with our DFT code for the band gap and the permittivities, and pydefect 0.10.1 for the correction", "known_error": "Twenty donors' levels were 0.13 eV from measured ones on average, but the eight deeper than 0.1 eV were 0.3 off and the worst 1.2."}, "notes": ["Only the nearest neighbours are listed, so longer bonds may be left out.", "The remaining notes are on the crystal's structure and ground state.", "r²SCAN puts Cu's and Ag's filled d levels too high, so such a compound's gap is typically 0.6 to 1.1 eV too narrow, and can close."], "values": {"host_band_gap_eV": 1.24, "stable_charges": [1, -1], "further_charges_may_be_stable": true, "transition_levels": [{"charges": "+1/-1", "above_valence_band_eV": 1.12, "below_conduction_band_eV": 0.12}]}, "structure": {"cell": {"a": 20.972, "b": 3.984, "c": 5.849, "beta": 106.12}, "sites": [["Ag", "2a", 0, 0, 0], ["Ag", "2a", 0.2118, 0, 0.206], ["Zn", "2a", 0.4117, 0, 0.4127], ["In", "2a", 0.6032, 0, 0.6118], ["In", "2a", 0.8092, 0, 0.8003], ["S", "2a", 0.1066, 0, 0.8678], ["S", "2a", 0.3167, 0, 0.067], ["S", "2a", 0.5033, 0, 0.2746], ["S", "2a", 0.7061, 0, 0.4747], ["S", "2a", 0.903, 0, 0.6209]], "relaxed_in": "r²SCAN", "starting_structure": "a calculated one, made by putting other elements into a structure from the Materials Project or the Crystallography Open Database and relaxing it with the learned potential PET-OMat"}, "ground_state": {"method": "r²SCAN", "program": "our DFT code", "energy_above_hull_meV_per_atom": 21, "magnetic_order": "none"}, "notes_on_the_results": {"notes": ["Charges from +1 to −1 were calculated, in a supercell of 50 atoms whose images lie 9.9 Å apart. There, at one mean-value k-point, away from Γ, VASP relaxed 13 defect structures with PBEsol, and then, with r²SCAN, the best at each charge that the defect held. A relaxation stops, often at its first step in the second functional, once it is predicted to gain under 4 meV more in the first or 8 meV in the second, and that gain is counted. One that runs out of steps may have up to 50 meV left. The size correction (after Kumagai and Oba) uses a static permittivity of 9.2 to 10.2 by axis. Of three sites it is on the one that is lowest at a charge of +1, by 0.32 and 0.45 eV in PBEsol. Its other charges were started only there, and on another site its levels may differ. Of the five sites that S has, only three were calculated.", "VASP then ran HSE06 on four of the defect's structures and on the perfect cell, with the atoms held. Those are the states that were stable in r²SCAN or might become so, and the hybrid hasn't tested any other charge. The valence-band top is the perfect cell's highest level, moved by r²SCAN's step from its k-point to the true top, and the gap of 1.2 eV is HSE06's by our DFT code.", "As the Fermi level rises through the gap, the defect's charge goes from +1 to −1. (+1/−1) lies 1.12 eV above the valence-band top and 0.12 eV below the conduction-band bottom. It takes more than one electron at once, but there the charge 0 lies 0.09 eV higher by a hydrogen-like estimate, so near that a negative U isn't shown.", "Counting from the valence-band top, the study from r²SCAN's energies, in the same gap, has (+1/−1) at 0.99 eV.", "At a charge of +1, it has 2 In at 2.14 to 2.20 Å, where S had 2 In at 2.45 to 2.50 Å and 2 Ag at 2.56 Å (of which 2 Ag are now 3.64 to 3.68 Å away), and lies 0.8 Å off the site. At a charge of −1, it has 1 In at 2.06 Å and 2 Ag at 2.49 Å, where S had 2 In at 2.45 to 2.50 Å and 2 Ag at 2.56 Å (of which 1 In is now 2.84 Å away), and lies 1.1 Å off the site, and one In atom has moved 0.7 Å towards the defect's site."]}, "run_times": {"this_property": ["Our DFT code, r²SCAN single point (10 atoms, 40 k-points): 11 s on 4 vCPUs (Intel Xeon Platinum 8259CL).", "Our DFT code, HSE06 single point (10 atoms, 100 k-points): 4.2 min on 16 vCPUs (AMD EPYC).", "Our DFT code, r²SCAN single point with band energies (10 atoms, 100 k-points, bands at 4 k-points): 17 s on 4 vCPUs (AMD EPYC).", "Our DFT code, r²SCAN DFPT Γ-point phonons, permittivity and Born charges with their ground state (10 atoms, 160 k-points, further k-points of its own for the field's response): 12 min on 4 vCPUs (Intel Xeon Platinum 8124M).", "pydefect, finite-size charge corrections, 18 runs: 2 to 4 s each on 4 vCPUs, summing to 44 s.", "Its runs, timed or not, include those on the perfect crystal, and the semilocal search for the defect's structures."]}}